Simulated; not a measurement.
{"formula": "Ni3Al2", "space_group": "Fdd2", "property": "electric field gradients and quadrupole couplings", "method": {"name": "r²SCAN", "program": "our DFT code", "known_error": "In our tests on 74 crystals, 83 quadrupole couplings of various elements lay typically 10% from the measured ones, and within 25% four times in five, though small ones can be far off."}, "notes": ["The gradients are for atoms at rest. Vzz is the tensor's principal value of largest size. A coupling is the size of eQVzz/h, for the isotope's tabulated quadrupole moment Q (Stone, IAEA, INDC(NDS)-0833, 2021). A site's number counts its element's sites in the structure's order."], "caution": "Some of these results are doubtful; see the notes after them.", "structure": {"cell": {"a": 8.431, "b": 11.904, "c": 4.601}, "sites": [["Ni", "8a", 0, 0, 0], ["Ni", "16b", 0.0457, 0.1017, 0.4613], ["Al", "16b", 0.0361, 0.1973, 0.9352]], "relaxed_in": "r²SCAN", "starting_structure": "a calculated one from the Alexandria database"}, "values": {"sites": {"Ni1": {"Vzz_1e21_V_per_m2": 3.87, "asymmetry": 0.86, "isotope": "61Ni", "quadrupole_coupling_size_MHz": 15.2, "highest_NQR_line_MHz": 8.46}, "Ni2": {"Vzz_1e21_V_per_m2": -3.49, "asymmetry": 0.29, "isotope": "61Ni", "quadrupole_coupling_size_MHz": 13.7, "highest_NQR_line_MHz": 6.93}, "Al": {"Vzz_1e21_V_per_m2": 0.95, "asymmetry": 0.8, "Vzz_axis": "at 69° to its shortest bond (to Ni)", "isotope": "27Al", "quadrupole_coupling_size_MHz": 3.37, "highest_NQR_line_MHz": 0.923}}}, "ground_state": {"method": "r²SCAN", "program": "our DFT code", "energy_above_hull_meV_per_atom": 72, "magnetic_order": "none"}, "notes_on_the_results": {"notes": ["By Löwdin's projections, Al's p orbital along the axis of Vzz holds 0.79 electrons, and the two across it 0.86 each on average. These counts move charge from anions to cations, so they compare only between sites with like neighbours, and to about 0.03 electron. In our tests an imbalance of under 0.2 electron followed the gradient poorly.", "The gradient at Ni1 and Ni2 is less sure than the known error says. In our repeats of gradients over 0.3 × 10²¹ V/m² that passed our other checks, our DFT code's and VASP's sizes differed by over a quarter at 17 of 48 sites of Ni and 12 of 44 of Ir, against 4% of all others.", "At Ni1 and Ni2, a coarser mesh of k-points may change the gradient by up to a quarter, or by 0.04 × 10²¹ V/m² where it is small.", "Where the asymmetry is near 1, Vzz's sign and axis say little.", "The remaining notes are on the crystal's structure and ground state.", "Another structure of this formula, one from the Materials Project in space group P4/mmm, lies 12 meV per atom below the crystal."]}, "run_times": {"this_property": ["Our DFT code, r²SCAN single point with electric field gradients, 2 runs (10 atoms): 46 s (1,620 k-points) and 70 s (3,600 k-points) on 16 vCPUs (Intel Xeon).", "Our DFT code, r²SCAN single point (10 atoms, 864 k-points): 2.4 min on 4 vCPUs (Intel Xeon).", "Together these used 40 vCPU-minutes."]}}